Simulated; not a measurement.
{"formula": "K3SrAm2O6", "space_group": "C2/m", "property": "Bader charges", "method": {"name": "r²SCAN, with Bader's analysis of the density", "program": "our DFT code", "known_error": "In our tests on over 100 crystals, our DFT code's and VASP's mean charges of an element differed by 0.01 e in the median, and by about 0.3 e at most, in perchlorates, where our DFT code's match a calculation with all the electrons."}, "notes": ["A Bader charge is not an oxidation state: in a salt it's usually smaller, and in an alloy it also counts how the atoms share the space.", "Our own script averages the atoms' charges, and gives any maximum of the density on a bond between two like atoms of a non-metal or metalloid to those atoms.", "Electrons between the atoms, as in an electride, count as an atom's unless the density has a maximum there.", "The values leave out spin–orbit coupling.", "The remaining notes are on the crystal's structure and ground state.", "Nearly all the compounds of Am from which the hull is built are copies of like elements' compounds, so a missing competing phase is likelier than usual.", "A partly filled 5f shell has several states in r²SCAN, and a calculation can end in one that is up to 0.1 eV per atom above the lowest, with another gap and another ranking of the magnetic orders. In our tests against measurement, r²SCAN bound trivalent americium too weakly, by about 0.8 eV for each Am atom, and tetravalent by 0.4. So it can make americium divalent where it really isn't.", "r²SCAN can give a metal moments that are too large, or that the real one lacks, and can choose the wrong order."], "caution": "The crystal's structure or ground state is in some doubt; see the notes after the results.", "structure": {"cell": {"a": 6.284, "b": 10.715, "c": 6.531, "beta": 109.24}, "sites": [["K", "2a", 0, 0, 0], ["K", "4g", 0, 0.3362, 0], ["Sr", "2d", 0, 0.5, 0.5], ["Am", "4h", 0, 0.1676, 0.5], ["O", "4i", 0.2038, 0, 0.6863], ["O", "8j", 0.2375, 0.3189, 0.6921]], "relaxed_in": "r²SCAN", "starting_structure": "a guess, made by putting other elements into another crystal's structure, with its cell estimated from like compounds, by learned potentials and a fit to DFT's volumes"}, "values": {"mean_charges_e": {"K": 0.81, "Sr": 1.55, "Am": 2.1, "O": -1.36}, "mean_basin_volumes_Å3": {"K": 19.4, "Sr": 16.9, "Am": 17.5, "O": 16.2}}, "ground_state": {"method": "r²SCAN", "program": "our DFT code", "energy_above_hull_meV_per_atom": 0, "magnetic_order": "ferromagnetic", "kind_of_order_is_decided_in_this_method": false}, "notes_on_the_results": {"notes": ["The remaining notes are on the crystal's structure and ground state.", "The ground state's moments on americium are the spins alone, without the orbital moments that spin–orbit coupling brings. The real moments on americium, and their order, may be quite different, or they may vanish.", "The magnetic order is undecided, since the lowest states are too close to rank with confidence.", "r²SCAN puts the filled 5f levels of americium too high and the empty ones too low, which can close a gap, and then makes its magnetic order unreliable. Such salts are usually insulators, so the real crystal may well have a gap.", "Spin–orbit coupling takes the ground state's density of states at the Fermi level from 0.08 to 0.11 per eV per atom."]}, "run_times": {"this_property": ["Our DFT code, r²SCAN single point with Bader charges (12 atoms, 8×8×8 k-mesh, spin-polarised): 69 s on 16 vCPUs (Intel Xeon)."]}}